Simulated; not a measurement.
{"step": "SiFCH3* → SiCH3* + F*", "face": "Mo₃Si(110)", "about": "Part of a network of reactions for the thermal atomic layer deposition of Mo3Si on itself. The slab was cut from the crystal at rev-vdW-DF2's lattice (a = 4.891 Å), and is 6.7 Å thick, with its lowest 44% of atoms held and Si outermost. In rev-vdW-DF2 it had the lowest surface energy of 15 endings of 5 low-index faces that aren't polar, each in its smallest cell, at chemical potentials midway between those of the film's equilibria with its two neighbouring solids. In rev-vdW-DF2's tests of this slab with Cl, CO and an adatom, a finer k-mesh than the energies' moved an energy of adsorption by up to 0.008 eV (0.5%), a wider cell (where the site was the same) by 0.005 eV (0.3%), and more held layers by 0.05 eV (3.1%), where the percentages are of those energies' mean size.", "method": "Plane-wave PAW DFT in our DFT code. rev-vdW-DF2 made the structures and vibrations, from starts that learned potentials proposed, and r²SCAN+rVV10, optB88-vdW and RPBE are single points on those structures. optB88-vdW is close kin to rev-vdW-DF2, so their agreement shows little, and RPBE has no dispersion, so it binds large fragments too weakly. A star marks what is adsorbed. Each fragment is alone in its cell on a clean face, where a film that grows is crowded and rough. Energies are electronic, with no zero-point energy unless they say so. The slab is Mo48Si24, with its lowest 32 atoms held, in a cell of 1.35 nm² by 22.5 Å, with a dipole correction. Its k-mesh is 2×2 shifted for structures and 3×3 shifted for energies, which are extrapolated from a Gaussian smearing of 0.2 eV. Each energy had a search for lower electronic states. rev-vdW-DF2's also tested for a magnet, and the other methods have spin only where it found one. Wavenumbers are with the slab held still, so by the reduced mass the stretch of a bond to one of its atoms is too low, by up to about half where that atom is much the lighter. Reactants and products are each at their lowest found, and apart, from runs that aren't among those timed here. Atoms count as bonded within 1.22 times the sum of their covalent radii plus 0.1 Å, and hollows of different stacking aren't told apart.", "search": "The learned potential PET-MAD began 18 scans and 40 guesses with the bonds half made, and refined the lowest, which it also tried at 24 other places. Another learned potential climbed from 32 copies of the lowest tops. DFT tried 3 of the lowest paths, and a lower one may exist. Moves between sites and conformers are taken to be faster than the step. One calculator jumped between all these structures, which is the likely cause of any warning on its trajectory's energy.", "known_errors": ["Against 15 barriers of small molecules on Ru, Rh, Ir and NiAl, derived from measurements (three are those of functionals that match molecular beams, one of them RPBE), the mean absolute error was 0.41 eV (46% of the mean size) in rev-vdW-DF2, 0.50 (55%) in r²SCAN+rVV10, 0.35 (39%) in optB88-vdW and 0.16 (18%) in RPBE. On average rev-vdW-DF2 put the 7 from the gas 0.56 eV (77%) too low, the 5 splittings on the surface 0.29 eV (31%) too low and the 3 recombinations 0.28 eV (22%) too high. In rev-vdW-DF2, 29 differences between them of over 0.2 eV (0.87 on average) were 58% off, and 86% had the right sign. So rev-vdW-DF2 missed our pass mark (0.2 eV and 25%, with differences under 50% off and 85% right in sign). RPBE met it. Trends between faces are barely tested. No measured case had a halogen, a precursor or a large ligand, or was on Mo or a silicide.", "A random 162 steps were searched again on PET-MAD alone, about three times as hard and from another seed. In rev-vdW-DF2 its top was over 0.1 eV lower (about 14% of a typical barrier) in 24, and that much higher in 11. Only 10 of the lower ones were converged saddles that lead to the products, and those were at most 0.5 eV lower.", "As a test of the program alone, VASP made r²SCAN+rVV10 single points on the same structures for 1099 steps of smaller fragments without spin. Its barriers differed from our DFT code's by a mean 0.004 eV (0.6% of their mean size), and by at most 0.03."], "outcome": "The top is a saddle that was converged on DFT's forces, with a negative curvature along its mode. DFT relaxations from its two sides gave the structures before and after it. Those could stop at 0.05 eV/Å, so either may be a shelf and no true minimum.", "top_above_the_reactants_eV": {"rev-vdW-DF2": 0.47, "r²SCAN+rVV10": 0.53, "optB88-vdW": 0.52, "RPBE": 0.49, "range": "0.06 eV, 12% of their mean size (0.06 eV without RPBE)"}, "reaction_energy_eV": {"rev-vdW-DF2": -0.06, "r²SCAN+rVV10": -0.07, "optB88-vdW": -0.01, "RPBE": -0.11, "range": "0.10 eV, of values near zero (0.06 eV without RPBE)", "signs": "too near zero to tell"}, "rates": {"about": "By transition-state theory, at kT/h over the highest in free energy of the top and the two sides, with no tunnelling, diffusion or count of equivalent paths. Where two fragments meet, a constant is per site, and is to be multiplied by both coverages. The adsorbate's atoms vibrate harmonically on a rigid slab, with imaginary modes and those under 50 cm⁻¹ raised to that, which understates the entropy of what is loosely bound.", "°C": [200, 300, 400], "forward": {"rev-vdW-DF2_zero_point_change_to_the_top_eV": -0.02, "rev-vdW-DF2_prefactor_over_the_top_at_300_°C_per_s": "2.3e+12", "log10_rate_constant_per_s": {"rev-vdW-DF2": [7.5, 8.4, 9.0], "r²SCAN+rVV10": [7.0, 7.9, 8.6], "optB88-vdW": [7.0, 7.9, 8.6], "RPBE": [7.3, 8.2, 8.8], "range": [0.5, 0.5, 0.4], "range_without_RPBE": [0.5, 0.5, 0.4]}}, "backward": {"rev-vdW-DF2_zero_point_change_to_the_top_eV": 0.0, "rev-vdW-DF2_prefactor_over_the_top_at_300_°C_per_s": "1.1e+12", "log10_rate_constant_per_s": {"rev-vdW-DF2": [6.4, 7.4, 8.1], "r²SCAN+rVV10": [5.7, 6.8, 7.6], "optB88-vdW": [6.4, 7.4, 8.1], "RPBE": [5.7, 6.8, 7.6], "range": [0.7, 0.6, 0.5], "range_without_RPBE": [0.7, 0.6, 0.5]}}}, "in_rev-vdW-DF2": {"apart": {"SiFCH3*": "Si to 1 Mo and 1 Si", "SiCH3*": "Si to 2 Mo and 2 Si", "F*": "F to 1 Si"}, "along_the_path": {"before": {"eV_against_the_top_on_the_structures_mesh": -0.48, "parting_Si5–F6_Å": 1.64, "bonded": "Si to 1 Mo and 1 Si"}, "top": {"eV_against_the_top_on_the_structures_mesh": 0.0, "parting_Si5–F6_Å": 1.79, "bonded": "Si to 2 Mo and 2 Si; F to 1 Si"}, "after": {"eV_against_the_top_on_the_structures_mesh": -0.44, "parting_Si5–F6_Å": 2.87, "bonded": "Si to 2 Mo and 2 Si; F to 1 Si"}}, "at_the_top": {"bonds_to_the_slab_Å": {"Si5–Mo(s)": [2.53, 2.6], "Si5–Si(s)": [2.55, 2.66], "F6–Si(s)": [2.12]}, "own_bonds_Å": {"C1–H2": 1.1, "C1–H3": 1.1, "C1–H4": 1.1, "C1–Si5": 1.88, "Si5–F6": 1.79}, "bader_charge_e": -0.36, "bader_charges_e": {"C1": -0.69, "H2": 0.03, "H3": 0.03, "H4": 0.02, "Si5": 1.13, "F6": -0.88}, "work_function_eV": {"clean": 4.7, "with_it": 4.64}, "d_band_centre_of_the_bonded_atoms_when_clean_eV": -0.28, "largest_move_of_a_slab_atom_Å": 0.09, "wavenumbers_cm-1": "90i 84 107 118 152 172 206 301 495 695 739 779 1220 1394 1397 2945 3022 3040", "structure_Å": "C1 0.00 0.00 3.20; H2 0.48 -0.83 3.74; H3 0.14 0.93 3.77; H4 -1.07 -0.21 3.11; Si5 0.79 0.19 1.50; F6 2.42 0.64 2.08; Mo(s) 1.15 -1.41 -0.52; Mo(s) 0.33 1.60 -0.55; Si(s) -1.26 -0.59 -0.01; Si(s) 2.75 0.75 -0.01"}}, "run_times": ["a search for a fragment's poses with the learned potential PET-MAD (78 atoms): 552 s on 16 vCPUs (AMD EPYC).", "a search for a step's saddles with the learned potential PET-MAD (78 atoms): 1,075 s on 16 vCPUs (AMD EPYC).", "rev-vdW-DF2 search for a saddle and its ends in our DFT code, with the learned potential PET-MAD choosing the steps, 2 runs (78 atoms): 805 to 852 s each on 16 vCPUs (AMD EPYC).", "rev-vdW-DF2 relaxation of a slab in our DFT code (72 atoms): 31 s on 16 vCPUs (AMD EPYC).", "rev-vdW-DF2 single point on a slab in our DFT code, with a search for lower electronic states, 3 runs (72 to 78 atoms): 19 to 442 s each on 16 vCPUs (AMD EPYC).", "r²SCAN+rVV10 single point on a slab in our DFT code, with a search for lower electronic states, 2 runs (72 to 78 atoms): 95 to 287 s each on 16 vCPUs (AMD EPYC).", "optB88-vdW single point on a slab in our DFT code, with a search for lower electronic states, 2 runs (72 to 78 atoms): 30 to 80 s each on 16 vCPUs (AMD EPYC).", "RPBE single point on a slab in our DFT code, with a search for lower electronic states, 2 runs (72 to 78 atoms): 39 to 76 s each on 16 vCPUs (AMD EPYC).", "searches for saddles and their ends with a learned potential, and not DFT (78 atoms): 17 s on one shared H100.", "rev-vdW-DF2 force constants of an adsorbate by finite differences in our DFT code (78 atoms): 670 s on 16 vCPUs (AMD EPYC)."]}